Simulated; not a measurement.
{"material": "amorphous Zr₀.₆Ge₀.₄O₂ on Si", "family": "amorphous insulators on silicon, germanium and other cubic channels", "design": {"channel": "Si", "host": "Zr", "guest": "Ge", "share": 0.4, "nitrogen": 0}, "what": "one cell of amorphous Zr₀.₆Ge₀.₄O₂", "formula": "Zr21Ge14O70", "method": "Quenched from the melt with the learned potential PET-MAD, which also gave the vibrations, and relaxed with its cell in r²SCAN (our DFT code). The gap with vibrations is from one snapshot, so its difference from the gap at rest is noisy. A gap is at Γ. It passes over one filled level for every 20 anions, and up to as many empty ones that are spread over fewer than ten atoms. The optical permittivity is from r²SCAN in VASP.", "check_against_measurements": {"summary": "This method failed its check, against internal photoemission from one group on 12 channels and photoemission from seven groups on silicon. Between channels, a change in the insulator's conduction edge over the channel's valence edge was 0.68 eV off (root mean square), where 0.5 was allowed and predicting no change gives 0.70. A change of insulator was 0.69 eV off for electrons, against 0.64, and 0.87 for holes, against 0.92. Without silica, both were about twice as far off as predicting no change. Against internal photoemission, the conduction edges of insulators other than silica lay 0.5 eV too low on silicon, on average, and 0.5 eV too high on germanium. Barriers for holes were 0.7 eV too high on average, and Al₂O₃'s and HfO₂'s on silicon 0.9 to 2.3 eV too high. Nine of the alloy channels weren't compared, SiGe among them. The channel's gap, which the barrier for electrons subtracts, is unchecked, as are the density, the permittivity and the bonds.", "properties": {}}, "caveats": ["By our own rule, a cell is partly crystallised if its cations' strongest Bragg peak is over half a perfect crystal's. Glassy ones have 0.15 to 0.4 of it, and some lie between.", "The hybrid's gaps of these glasses can miss those of real films by about 2 eV either way. Silica's is 9.9 eV against a measured 8.9 (Afanas'ev and Stesmans, 2000)."], "quench_ps": 14.7, "partly_crystallised": false, "density_g_cm3": 4.42, "optical_permittivity_zz": 3.598, "gap_ev": {"r2scan": 4.25, "hse06": 5.377, "dielectric_dependent_pbe0": 6.418, "dielectric_dependent_pbe0_with_vibrations": 6.104}, "cations": {"Ge": {"anions_around": 4.071, "median_bond_angstrom": 1.763}, "Zr": {"anions_around": 6.19, "median_bond_angstrom": 2.123}}, "largest_force_left_ev_angstrom": 0.052, "structure_from_learned_potential": {"lattice_angstrom": [[11.571, 0.0, 0.0], [0.0, 11.571, 0.0], [0.0, 0.0, 11.571]], "sites_fractional": [["O", 0.9535, 0.4107, 0.9895], ["Ge", 0.4664, 0.5654, 0.2886], ["Zr", 0.4541, 0.9168, 0.6479], ["O", 0.1668, 0.5936, 0.5438], ["Ge", 0.074, 0.7132, 0.857], ["Ge", 0.4678, 0.0205, 0.185], ["O", 0.8137, 0.0874, 0.7375], ["O", 0.935, 0.5054, 0.4428], ["O", 0.5803, 0.8272, 0.3387], ["O", 0.2522, 0.2338, 0.282], ["O", 0.6248, 0.4158, 0.6599], ["O", 0.2594, 0.0928, 0.4384], ["O", 0.7902, 0.1979, 0.2943], ["Zr", 0.9321, 0.3273, 0.3531], ["O", 0.5089, 0.3961, 0.8745], ["Zr", 0.9651, 0.1865, 0.6527], ["Ge", 0.4974, 0.6186, 0.5476], ["Zr", 0.994, 0.884, 0.0287], ["Ge", 0.8246, 0.7998, 0.2382], ["Ge", 0.0773, 0.3692, 0.0737], ["O", 0.3315, 0.9909, 0.2374], ["O", 0.3742, 0.4594, 0.2439], ["O", 0.9951, 0.2471, 0.8274], ["O", 0.8582, 0.9374, 0.3023], ["O", 0.2572, 0.8406, 0.5593], ["Ge", 0.4646, 0.6627, 0.805], ["Zr", 0.2432, 0.2632, 0.4738], ["O", 0.4461, 0.1428, 0.1011], ["O", 0.5123, 0.8963, 0.0988], ["Zr", 0.792, 0.3779, 0.0853], ["O", 0.8399, 0.9829, 0.0587], ["O", 0.3581, 0.292, 0.5872], ["O", 0.8676, 0.2054, 0.0667], ["O", 0.6449, 0.6177, 0.5077], ["O", 0.0702, 0.5653, 0.8412], ["Zr", 0.944, 0.9129, 0.471], ["O", 0.0216, 0.3716, 0.2104], ["Zr", 0.7558, 0.5399, 0.3843], ["Zr", 0.6672, 0.4435, 0.8288], ["O", 0.0978, 0.9575, 0.4008], ["O", 0.7862, 0.9607, 0.5338], ["O", 0.0196, 0.163, 0.2988], ["O", 0.7497, 0.3798, 0.4558], ["Zr", 0.1834, 0.0073, 0.5641], ["Zr", 0.3941, 0.2945, 0.2103], ["O", 0.1284, 0.7884, 0.9745], ["O", 0.6109, 0.6243, 0.8198], ["O", 0.991, 0.0391, 0.9172], ["O", 0.8044, 0.7311, 0.3772], ["Zr", 0.3218, 0.2089, 0.7417], ["O", 0.6931, 0.8321, 0.9086], ["O", 0.424, 0.5896, 0.6759], ["O", 0.4513, 0.157, 0.8447], ["O", 0.0429, 0.4122, 0.6546], ["O", 0.5185, 0.2593, 0.3285], ["Zr", 0.5692, 0.9332, 0.9118], ["O", 0.6025, 0.0517, 0.2524], ["Ge", 0.6407, 0.2009, 0.263], ["Zr", 0.8148, 0.1141, 0.9261], ["O", 0.3726, 0.6142, 0.9089], ["O", 0.0601, 0.9953, 0.1511], ["O", 0.6645, 0.1839, 0.5757], ["Zr", 0.6657, 0.8169, 0.4923], ["O", 0.7149, 0.2815, 0.9081], ["O", 0.5011, 0.7719, 0.5605], ["O", 0.5952, 0.9908, 0.7444], ["O", 0.1139, 0.3754, 0.434], ["O", 0.0127, 0.7725, 0.5356], ["O", 0.2605, 0.35, 0.8181], ["O", 0.193, 0.4574, 0.0441], ["Ge", 0.5649, 0.7836, 0.1974], ["Zr", 0.9003, 0.084, 0.1958], ["Zr", 0.9614, 0.4362, 0.8063], ["O", 0.7419, 0.7747, 0.6518], ["O", 0.4124, 0.5825, 0.4308], ["O", 0.9222, 0.2304, 0.5014], ["O", 0.4568, 0.8187, 0.8033], ["O", 0.204, 0.1074, 0.8294], ["O", 0.9405, 0.7696, 0.1507], ["O", 0.579, 0.9714, 0.5399], ["O", 0.8161, 0.4394, 0.25], ["O", 0.4556, 0.681, 0.1886], ["O", 0.1222, 0.2242, 0.0399], ["Zr", 0.5398, 0.2398, 0.9655], ["Ge", 0.09, 0.1551, 0.9088], ["Ge", 0.7219, 0.3236, 0.5937], ["Zr", 0.7718, 0.7155, 0.8019], ["O", 0.3372, 0.039, 0.6535], ["O", 0.7193, 0.4934, 0.9962], ["O", 0.8267, 0.5454, 0.7885], ["O", 0.0086, 0.0128, 0.6035], ["O", 0.4047, 0.3372, 0.0443], ["O", 0.6135, 0.5392, 0.2883], ["Ge", 0.6979, 0.0478, 0.6338], ["Ge", 0.1499, 0.7362, 0.5904], ["O", 0.8354, 0.3255, 0.6981], ["O", 0.7065, 0.7604, 0.1507], ["Ge", 0.0612, 0.4859, 0.5251], ["O", 0.1505, 0.1875, 0.6112], ["Zr", 0.3275, 0.4478, 0.9359], ["Zr", 0.174, 0.0643, 0.2765], ["O", 0.6385, 0.2811, 0.1305], ["O", 0.6451, 0.0772, 0.9651], ["O", 0.1508, 0.7658, 0.7383], ["O", 0.9301, 0.7733, 0.8691]]}, "structure_after_r2scan": {"lattice_angstrom": [[11.272, 0.149, -0.319], [0.149, 11.55, -0.002], [-0.319, -0.002, 11.705]], "sites_fractional": [["O", 0.9626, 0.3964, 0.9803], ["Ge", 0.4502, 0.5818, 0.2915], ["Zr", 0.4522, 0.9128, 0.6516], ["O", 0.1799, 0.6023, 0.523], ["Ge", 0.0983, 0.6964, 0.8744], ["Ge", 0.4601, 0.0388, 0.1706], ["O", 0.8155, 0.0833, 0.7366], ["O", 0.9347, 0.512, 0.432], ["O", 0.5772, 0.8425, 0.3396], ["O", 0.246, 0.2364, 0.2812], ["O", 0.6293, 0.4248, 0.6542], ["O", 0.264, 0.091, 0.4383], ["O", 0.7877, 0.2017, 0.291], ["Zr", 0.924, 0.3234, 0.3582], ["O", 0.5017, 0.3968, 0.8557], ["Zr", 0.9622, 0.1721, 0.6532], ["Ge", 0.501, 0.6178, 0.5525], ["Zr", 0.996, 0.874, 0.0353], ["Ge", 0.8181, 0.7987, 0.2377], ["Ge", 0.0755, 0.341, 0.0781], ["O", 0.3304, 0.9986, 0.2275], ["O", 0.3517, 0.4803, 0.246], ["O", 0.0078, 0.2377, 0.8208], ["O", 0.8529, 0.9364, 0.2994], ["O", 0.262, 0.8418, 0.5829], ["Ge", 0.462, 0.6624, 0.8063], ["Zr", 0.2479, 0.2618, 0.4712], ["O", 0.4298, 0.1638, 0.0907], ["O", 0.5057, 0.9085, 0.0934], ["Zr", 0.8066, 0.3776, 0.0895], ["O", 0.8392, 0.9787, 0.057], ["O", 0.3594, 0.2919, 0.594], ["O", 0.872, 0.1993, 0.0626], ["O", 0.6494, 0.6193, 0.5096], ["O", 0.1127, 0.5449, 0.8829], ["Zr", 0.9424, 0.905, 0.4698], ["O", 0.9915, 0.363, 0.1956], ["Zr", 0.7507, 0.5447, 0.3824], ["Zr", 0.6663, 0.441, 0.828], ["O", 0.0965, 0.9541, 0.4049], ["O", 0.7846, 0.9595, 0.5325], ["O", 0.017, 0.1631, 0.2991], ["O", 0.7506, 0.3812, 0.4548], ["Zr", 0.1844, 0.0086, 0.5617], ["Zr", 0.3646, 0.3212, 0.1906], ["O", 0.1434, 0.785, 0.9879], ["O", 0.614, 0.6246, 0.8201], ["O", 0.9917, 0.0268, 0.9182], ["O", 0.8059, 0.7345, 0.3783], ["Zr", 0.3157, 0.2081, 0.7414], ["O", 0.7084, 0.8325, 0.9078], ["O", 0.4207, 0.5958, 0.674], ["O", 0.4482, 0.1558, 0.8465], ["O", 0.0497, 0.4617, 0.6563], ["O", 0.5105, 0.2889, 0.3018], ["Zr", 0.5754, 0.9311, 0.914], ["O", 0.5968, 0.0691, 0.2438], ["Ge", 0.6339, 0.218, 0.2509], ["Zr", 0.8111, 0.111, 0.9232], ["O", 0.369, 0.6146, 0.9051], ["O", 0.0565, 0.9856, 0.1596], ["O", 0.664, 0.1876, 0.5759], ["Zr", 0.6645, 0.8178, 0.4939], ["O", 0.7129, 0.2759, 0.8942], ["O", 0.502, 0.7721, 0.5599], ["O", 0.5976, 0.9894, 0.7482], ["O", 0.1101, 0.3752, 0.4385], ["O", 0.0149, 0.7688, 0.5483], ["O", 0.241, 0.3419, 0.8258], ["O", 0.21, 0.4091, 0.0752], ["Ge", 0.549, 0.7962, 0.2013], ["Zr", 0.8937, 0.0799, 0.1948], ["Zr", 0.9799, 0.4289, 0.8035], ["O", 0.7471, 0.774, 0.6561], ["O", 0.4097, 0.5848, 0.4352], ["O", 0.9234, 0.2246, 0.5013], ["O", 0.4576, 0.8185, 0.8074], ["O", 0.2086, 0.091, 0.8263], ["O", 0.9332, 0.7638, 0.1519], ["O", 0.5734, 0.9723, 0.545], ["O", 0.8011, 0.4381, 0.254], ["O", 0.4292, 0.7043, 0.1996], ["O", 0.1256, 0.1966, 0.0452], ["Zr", 0.5377, 0.2495, 0.9612], ["Ge", 0.0967, 0.1362, 0.9081], ["Ge", 0.7239, 0.3269, 0.5907], ["Zr", 0.7801, 0.7096, 0.8037], ["O", 0.3416, 0.0447, 0.6526], ["O", 0.7276, 0.4894, 0.9925], ["O", 0.8387, 0.5361, 0.7946], ["O", 0.0111, 0.004, 0.6045], ["O", 0.4248, 0.3722, 0.04], ["O", 0.6014, 0.5585, 0.2845], ["Ge", 0.693, 0.0469, 0.6331], ["Ge", 0.1592, 0.7305, 0.6013], ["O", 0.8498, 0.3231, 0.6906], ["O", 0.6907, 0.7625, 0.1537], ["Ge", 0.067, 0.5, 0.5162], ["O", 0.1506, 0.1875, 0.608], ["Zr", 0.306, 0.4554, 0.932], ["Zr", 0.1741, 0.0652, 0.2784], ["O", 0.6506, 0.2815, 0.1153], ["O", 0.6433, 0.0788, 0.968], ["O", 0.1686, 0.7304, 0.7497], ["O", 0.9472, 0.752, 0.8735]]}, "run_times": ["r²SCAN and HSE06 on the channel's crystal in our DFT code (8 atoms): 26 s on 16 vCPUs (Intel Xeon).", "melt, quench and vibrations of the glass with PET-MAD, 6 runs (105 atoms): 1,960 to 2,184 s each on 4 vCPUs (AMD EPYC).", "r²SCAN relaxation of the glass in our DFT code, 6 runs (105 atoms): 187 to 581 s each on 16 vCPUs (AMD EPYC, Intel Xeon).", "levels of the glass in our DFT code, once with HSE06 and twice with dielectric-dependent PBE0, 6 runs (105 atoms): 316 to 490 s each on 16 vCPUs (AMD EPYC).", "melt and quench of the insulator on the channel with PET-MAD, 10 runs (224 atoms): 482 to 1,218 s each on 16 vCPUs (AMD EPYC, Intel Xeon).", "r²SCAN relaxation of the stack in our DFT code, 10 runs (224 atoms): 126 to 474 s each on 16 vCPUs (AMD EPYC, Intel Xeon)."]}